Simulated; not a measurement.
{"formula": "LaGe", "space_group": "Cmcm", "property": "orbital make-up of the electronic states", "method": {"name": "r²SCAN, with Löwdin's projections of the states", "program": "our DFT code", "known_error": "In our tests on 61 crystals, our DFT code and VASP agreed within 0.05 eV on a centre and 1 point on a share nine times in ten, but another choice of orbitals often changes a share by 10 to 60% of itself, and typically moves a centre by 0.1 eV, or by 0.3 for an early metal's d and 0.7 for a metal's p."}, "notes": ["Our DFT code projects the states on free atoms' orbitals, made orthogonal by Löwdin's method, and our own script averages over energy, so counts and shares are approximate.", "A shell's centre is the mean energy of the middle 80% of its filled states, over all its element's atoms, and its marks are the means around their 10% and 90% points. Its count includes its share of the bonds, so a formally empty shell has one too.", "Energies are from the Fermi level, and states are counted down to −12 eV, or −17 for La 5d, Ge 4s and Ge 4p. A shell may have gaps between its marks, so its centre is a mean and needn't be a level. Weight in a distant band can pull a mark far out, and the centre too.", "Densities of states are of both spins, and are converged to about 5%, except beside narrow peaks and in dips. Those at the Fermi level are averaged over about 0.1 eV, so beside a steep edge they take in its tail.", "The rest of the states lies in shells that aren't named, such as most elements' outer s, or in no orbital, as between the atoms. Most metals' empty p shells aren't projected on, so their neighbours' counts and shares take in part of that weight.", "The d shell of La is wide enough to take in part of the neighbours' states, so its weight in the filled states and at the Fermi level can be too high.", "The f shell of La is empty in the free atom, so its count is mixed in from other states, and its weight in the filled states and at the Fermi level depends much on the projection."], "structure": {"cell": {"a": 4.582, "b": 13.891, "c": 6.772}, "sites": [["La", "4c", 0, 0.0466, 0.25], ["La", "4c", 0, 0.7737, 0.25], ["Ge", "8f", 0, 0.4004, 0.0568]], "relaxed_in": "r²SCAN", "starting_structure": "a measured one from the Crystallography Open Database"}, "values": {"filled_shells": {"La 5d": {"electrons_per_atom": 2.2, "centre_eV": -1.91, "lower_mark_eV": -6.8, "upper_mark_eV": -0.2}, "La 4f": {"electrons_per_atom": 0.1, "centre_eV": -1.51, "lower_mark_eV": -4.9, "upper_mark_eV": -0.2}, "Ge 4s": {"electrons_per_atom": 1.3, "centre_eV": -8.26, "lower_mark_eV": -9.8, "upper_mark_eV": -5.6}, "Ge 4p": {"electrons_per_atom": 2.7, "centre_eV": -2.28, "lower_mark_eV": -5.0, "upper_mark_eV": -1.0}}, "states_at_the_fermi_level_per_eV_per_atom": 0.63, "mean_states_per_eV_per_atom_in_ranges_from_the_fermi_level": {"−1.5 to 0 eV": 0.55, "−0.3 to 0 eV": 0.74, "0 to 0.3 eV": 0.52, "0 to 1.5 eV": 0.75}, "shares_at_the_fermi_level_percent": {"La 5d": 68, "Ge 4p": 18, "La 4f": 6, "Ge 4s": 1, "the rest": 7}, "states_at_the_fermi_level_per_eV_per_atom_of_its_element": {"La 5d": 0.85, "La 4f": 0.076, "Ge 4s": 0.012, "Ge 4p": 0.23}}, "ground_state": {"method": "r²SCAN", "program": "our DFT code", "energy_above_hull_meV_per_atom": 0, "magnetic_order": "none"}, "notes_on_the_results": {"notes": ["Within 1.5 eV of the Fermi level the density of states, per eV and atom and averaged over about 0.1 eV, is highest (1.17) at the upper end of that range. Within 1.5 eV of the Fermi level it is lowest (0.31) at −0.80 eV."]}, "run_times": {"this_property": ["Our DFT code, r²SCAN single point with density of states (8 atoms, 384 k-points, 2,250-point k-mesh for the density of states): 19 s on 16 vCPUs (AMD EPYC)."]}}